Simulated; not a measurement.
{"formula": "La2MgS3", "space_group": "P-3m1", "property": "plasma frequency and Fermi velocity", "method": {"name": "r²SCAN", "program": "The DFT code and BoltzTraP2 26.3.1", "known_error": "In our tests on 28 metals, its plasma frequencies missed the measured ones by 13% in the median and were mostly too high, most of all in the magnets Fe and FeSn, at 1.7 and 2.6 times the measured."}, "notes": ["BoltzTraP2 interpolated the bands from 3297 irreducible k-points. The sums over the Fermi surface are at 300 K, without spin–orbit coupling. The plasma frequency is Drude's, unscreened. All electrons are taken to have one mean free path λ, which isn't calculated. Correlations that make electrons heavier are left out."], "structure": {"cell": {"a": 3.981, "c": 10.077}, "sites": [["La", "2d", "1/3", "2/3", 0.3311], ["Mg", "1a", 0, 0, 0], ["S", "1b", 0, 0, 0.5], ["S", "2d", "1/3", "2/3", 0.861]], "relaxed_in": "r²SCAN", "starting_structure": "a calculated one from the Open Quantum Materials Database"}, "values": {"plasma_frequency_eV": 3.15, "rms_fermi_velocity_1e5_m_per_s": 5.74, "resistivity_times_mean_free_path_1e-16_ohm_m2": 31.3, "lowest_plasma_frequency_eV": 0.65, "highest_plasma_frequency_eV": 3.83, "resistivity_times_mean_free_path_along_best_axis_1e-16_ohm_m2": 21.2, "resistivity_times_mean_free_path_along_worst_axis_1e-16_ohm_m2": 583}, "ground_state": {"method": "r²SCAN", "program": "dft", "energy_above_hull_meV_per_atom": 86, "magnetic_order": "none"}, "notes_on_the_results": {"notes": ["The plasma frequency is 3.83 eV in the ab plane and 0.65 along c, with a root mean square of 3.15. On their own k-mesh, these sums have 0.27 states per eV and atom at the Fermi level.", "The resistivity times λ is 21.2 × 10⁻¹⁶ Ω m² in the ab plane and 583 along c, with a harmonic mean of 31.3."]}, "run_times": {"this_property": ["r²SCAN single point with band energies, 2 runs (6 atoms, 400 k-points): 10 s (bands at 69 k-points) and 13 s (bands at 204 k-points) on 4 vCPUs (AMD EPYC).", "r²SCAN single point with band energies, 7 runs (6 atoms, 400 k-points): from 7 s (bands at 320 k-points) to 25 s (bands at 3,297 k-points) on 16 vCPUs (AMD EPYC), summing to 75 s.", "BoltzTraP2, band interpolation and Boltzmann transport, 4 runs (6 atoms, 2 bands): from 3 s (69 irreducible k-points) to 8 s (1,103 irreducible k-points) on 4 vCPUs (AMD EPYC), summing to 19 s.", "BoltzTraP2, band interpolation and Boltzmann transport (6 atoms, 2 bands, 3,297 irreducible k-points): 51 s on 32 vCPUs (AMD EPYC).", "Together these used 50 vCPU-minutes."]}}